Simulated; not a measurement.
{"formula": "Ta6Nb5", "space_group": "C2/m", "property": "electric field gradients and quadrupole couplings", "method": {"name": "r²SCAN", "program": "dft", "known_error": "In our tests on 74 crystals, 83 quadrupole couplings of various elements lay typically 10% from the measured ones, and within 25% four times in five, though small ones can be far off."}, "notes": ["The gradients are for atoms at rest. Vzz is the tensor's principal value of largest size. A coupling is the size of eQVzz/h, for the isotope's tabulated quadrupole moment Q (Stone, IAEA, INDC(NDS)-0833, 2021). A site's number counts its element's sites in the structure's order.", "Spin–orbit coupling is left out, which can move the gradients at and beside Ta. In our tests it moved some heavy elements' by next to nothing, and Bi's in Bi₂Se₃ by over half."], "caution": "Some of these results are doubtful; see the notes after them.", "structure": {"cell": {"a": 13.646, "b": 4.688, "c": 7.176, "beta": 120.15}, "sites": [["Ta", "4i", 0.0883, 0, 0.4513], ["Ta", "4i", 0.1824, 0, 0.911], ["Ta", "4i", 0.4516, 0, 0.2696], ["Nb", "2a", 0, 0, 0], ["Nb", "4i", 0.2745, 0, 0.3664], ["Nb", "4i", 0.362, 0, 0.8132]], "relaxed_in": "r²SCAN", "starting_structure": "a calculated one from the Alexandria database"}, "values": {"sites": {"Ta1": {"Vzz_1e21_V_per_m2": 1.14, "asymmetry": 0.52, "isotope": "181Ta", "quadrupole_coupling_size_MHz": 87.2, "highest_NQR_line_MHz": 18.2}, "Ta2": {"Vzz_1e21_V_per_m2": 4.38, "asymmetry": 0.33, "isotope": "181Ta", "quadrupole_coupling_size_MHz": 336, "highest_NQR_line_MHz": 71.1}, "Ta3": {"Vzz_1e21_V_per_m2": 4.22, "asymmetry": 0.34, "isotope": "181Ta", "quadrupole_coupling_size_MHz": 324, "highest_NQR_line_MHz": 68.5}, "Nb1": {"Vzz_1e21_V_per_m2": -1.76, "asymmetry": 0.42, "Vzz_axis": "at 49° to its shortest bond (to Ta)", "isotope": "93Nb", "quadrupole_coupling_size_MHz": 13.6, "highest_NQR_line_MHz": 2.23}, "Nb2": {"Vzz_1e21_V_per_m2": 1.52, "asymmetry": 0.52, "Vzz_axis": "along its bonds to Nb and Ta", "isotope": "93Nb", "quadrupole_coupling_size_MHz": 11.7, "highest_NQR_line_MHz": 1.91}, "Nb3": {"Vzz_1e21_V_per_m2": -1.86, "asymmetry": 0.65, "Vzz_axis": "towards a neighbouring Ta", "isotope": "93Nb", "quadrupole_coupling_size_MHz": 14.4, "highest_NQR_line_MHz": 2.31}}}, "ground_state": {"method": "r²SCAN", "program": "dft", "energy_above_hull_meV_per_atom": 5, "magnetic_order": "none"}, "notes_on_the_results": {"notes": ["At Nb2, a coarser mesh of k-points changes the gradient by 7%.", "By Löwdin's projections, Nb1's d orbitals hold 4.40 electrons, and dxy + dx²−y² − (dxz + dyz)/2 − dz² is −0.04, with z along the axis of Vzz; Nb2's d orbitals hold 4.41 electrons, and dxy + dx²−y² − (dxz + dyz)/2 − dz² is −0.03, with z along the axis of Vzz; Nb3's d orbitals hold 4.39 electrons, and dxy + dx²−y² − (dxz + dyz)/2 − dz² is 0.00, with z along the axis of Vzz. These counts move charge from anions to cations, so they compare only between sites with like neighbours, and to about 0.03 electron. A positive imbalance makes Vzz more positive, but uneven p orbitals, which aren't counted, often outweigh it.", "At Ta1, Ta2 and Ta3, a coarser mesh of k-points may change the gradient by up to a quarter, or by 0.04 × 10²¹ V/m² where it is small."]}, "run_times": {"this_property": ["r²SCAN single point with electric field gradients, 2 runs (11 atoms): 12 s (525 k-points) and 18 s (960 k-points) on 16 vCPUs (AMD EPYC).", "r²SCAN single point (11 atoms, 525 k-points): 17 s on 16 vCPUs (AMD EPYC).", "Together these used 13 vCPU-minutes."]}}